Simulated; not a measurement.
{"material": "amorphous Ti₅₉Si₃₀Nb₁₁ oxide", "family": "optical oxide films and glasses", "design": {"base": "Ti", "second": "Si", "second_percent": 30, "third": "Nb", "third_percent": 11, "fourth": null, "fourth_percent": 0}, "nominal_atomic_percent": {"Nb": 3.6, "O": 67.27, "Si": 9.82, "Ti": 19.31}, "method": "The learned potential PET-MAD-S 1.6 cooled 6 melts of about 101 atoms (starting temperature 3400 to 4100 K) at 75 to 90 K/ps, with its pressure corrected to DFT's, to 45% of their starting temperature, and then to 300 K in a few ps. r²SCAN+rVV10 then relaxed each glass's atoms and volume at 0 K. Springs kept the hot anions from pairing. So fast a quench leaves more disorder than a real glass has, and the composition may really crystallise or unmix. VASP then calculated the cells in r²SCAN+rVV10 at one k-point, without spin. A cell counts as relaxed if no force is over 0.15 eV/Å. A learned potential proposes how the ions follow a strain or a field, and directions in which it slides are pinned. That can leave one cell's modulus a fifth too high. The moduli are Voigt's averages, an upper bound. Neighbours are counted within 1.32 times the cation's usual distance to its three nearest anions, and their means are over the cations. The mean bond length averages each kind of bond's median. The formation energy is from the elements' crystals and molecules, whose runs had their own cutoff and k-meshes, with no correction. The electrons' responses are plain r²SCAN's. The spectrum is of independent electrons on a finer mesh, with the empty bands raised by HSE06's shift. Tauc's line is fitted where α is 30,000 to 200,000 per cm, and no gap is given where it ends well below the cells' lowest transitions. The index is at 633 nm, from ε∞ in a finite field, with that spectrum's dispersion.", "check_against_measurements": {"summary": "Against measurements on dense films and bulk glasses of oxides and oxynitrides, this method's mean error, and its root-mean-square error in a change, were: density 1% low and 5% (45 cases); Young's modulus 18% low and 21% (29 cases); index 1% high and 3% (34 cases); dielectric constant κ 3% low and 37% (76 cases); Tauc gap 13% low and 23% (31 cases, and 1 with no value). Over amorphous materials of all sorts, they were 1% high and 2% for 50 bond lengths, and 1% high and 13% for 53 coordination numbers. No formation energy or thermal conductivity was compared.", "properties": {"density": {"bar": "met", "least_change_taken_as_resolved": "12%"}, "Young's modulus": {"bar": "missed, with an error in a change of 21% (23% among films), against a bar of 11% and 64% for predicting no change", "least_change_taken_as_resolved": "26%"}, "refractive index": {"bar": "missed, with an error in a change of 4.1% among films, against a bar of 3.5% and 19% for predicting no change", "least_change_taken_as_resolved": "7%"}, "dielectric constant κ": {"bar": "missed, with an error in a change of 37% (45% among films), against a bar of 15% and 90% for predicting no change", "least_change_taken_as_resolved": "57%"}, "Tauc gap": {"bar": "missed, with an error in a change of 23%, against a bar of 9% and 39% for predicting no change", "least_change_taken_as_resolved": "26%"}, "mean bond length": {"bar": "missed, with an error in a change of 2.7% among films, against a bar of 2% and 22% for predicting no change", "least_change_taken_as_resolved": "4%"}, "mean coordination number": {"bar": "missed, with an error in a change of 13% (15% among films), against a bar of 10% and 69% for predicting no change", "least_change_taken_as_resolved": "17%"}}}, "density_g_per_cm3": {"mean": 3.397, "standard_error": 0.029, "cells": 6}, "youngs_modulus_gpa": {"mean": 85.892, "standard_error": 5.56, "cells": 6}, "refractive_index": {"mean": 2.058, "standard_error": 0.009, "cells": 4}, "static_dielectric_constant": {"mean": 14.883, "standard_error": 0.46, "cells": 4}, "tauc_gap_ev": {"mean": 4.285, "standard_error": 0.047, "cells": 4}, "mean_coordination": {"mean": 4.91, "standard_error": 0.052, "cells": 6}, "mean_bond_length_angstrom": {"mean": 1.838, "standard_error": 0.01, "cells": 6}, "formation_energy_ev_per_atom": {"mean": -3.11, "standard_error": 0.005, "cells": 6}, "reuss_lower_bound_on_youngs_modulus_gpa": 79.607, "neighbours": {"Nb": {"O": {"number": 5.545, "median_distance_angstrom": 1.934}}, "O": {"Nb": {"number": 0.298, "median_distance_angstrom": 1.934}, "Si": {"number": 0.594, "median_distance_angstrom": 1.625}, "Ti": {"number": 1.496, "median_distance_angstrom": 1.903}}, "Si": {"O": {"number": 4.05, "median_distance_angstrom": 1.625}}, "Ti": {"O": {"number": 5.231, "median_distance_angstrom": 1.903}}}, "spectrum": {"note": "Near and below the gap it includes the defect states that so fast a quench leaves.", "photon_energy_ev": [3.3, 3.8, 4.3, 4.8, 5.3, 5.8, 6.3, 6.8, 7.3], "epsilon_2": [0.0, 0.0, 0.023, 0.918, 3.177, 4.795, 5.027, 4.495, 4.098]}, "notes_on_the_results": {"remarks": ["HSE06's highest filled and lowest empty levels at Γ, which may be a defect's, lie 4.37, 4.36, 4.21, 4.35 eV apart in the cells. It puts the six levels on each side of the gap 1.20 eV further apart, on average, than r²SCAN does.", "Tauc's line is fitted to the cells' mean r²SCAN spectrum of independent electrons, raised by that much, where α is 30,000 to 200,000 cm⁻¹. α first reaches 10,000 cm⁻¹ at 4.45 eV and 100,000 cm⁻¹ at 4.85 eV.", "The cells' own indices are 2.047, 2.084, 2.048, 2.052, and those cells' mean density is 3.425 g/cm³."]}, "run_times": ["melt and quench on the learned potential PET-MAD-S 1.6 (with VASP's single points, to correct its pressure), 6 runs (97 to 104 atoms): 5,677 to 16,029 s each on 4 vCPUs (AMD EPYC, Intel Xeon).", "r²SCAN+rVV10 relaxation in VASP, 6 runs (97 to 104 atoms): 356 to 1,960 s each on 16 vCPUs (AMD EPYC, Intel Xeon).", "r²SCAN response to a field in VASP, 4 runs (97 to 104 atoms): 1,358 to 3,653 s each on 16 vCPUs (AMD EPYC, Intel Xeon).", "r²SCAN response to a field in VASP (again, by damped steps, as the Born charges had missed their sum rule), 2 runs (97 to 101 atoms): 3,703 to 4,615 s each on 16 vCPUs (AMD EPYC).", "r²SCAN+rVV10 force constants in VASP, 4 runs (97 to 104 atoms): 841 to 1,385 s each on 16 vCPUs (AMD EPYC, Intel Xeon).", "r²SCAN+rVV10 elastic constants in VASP, 6 runs (97 to 104 atoms): 1,296 to 2,736 s each on 16 vCPUs (AMD EPYC).", "HSE06 levels in VASP, 4 runs (97 to 104 atoms): 150 to 346 s each on 16 vCPUs (AMD EPYC, Intel Xeon).", "r²SCAN optical spectrum in VASP, 4 runs (97 to 104 atoms): 835 to 1,041 s each on 16 vCPUs (AMD EPYC)."]}